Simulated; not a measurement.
{"formula": "HoPO4", "space_group": "I4_1/amd", "property": "the elastic constants, and the bulk, shear and Young's moduli, in a hybrid", "method": {"name": "small strains in a hybrid, starting from the crystal as relaxed in r²SCANh", "program": "dft", "run_in": "r²SCANh", "as_run": ["The DFT code strained the relaxed crystal in r²SCANh. Its stresses are corrected for a coarse k-mesh by runs of r²SCAN."], "in_general": "The crystal is strained slightly along each independent direction, in the hybrid that relaxed it and its own magnetic order. Each cell's atoms are relaxed on a coarse k-mesh, and r²SCAN's change of stress on a fine one corrects for that, except in a magnetic or correlated insulator, or where a strain nearly closes r²SCAN's gap. The moduli are Hill's means at 0 K. The DFT code relaxes the crystal and each strained cell's atoms, and gives the stresses. Our own scripts combine them and fit the constants.", "caveats": ["Our PAW files hold the 4f electrons of Ho in the core, as those of a trivalent ion, so its 4f moments and levels are left out unless a method treats that shell by name."]}, "notes": ["The DFT code strained the relaxed crystal in r²SCANh. Its stresses are corrected for a coarse k-mesh by runs of r²SCAN."], "caution": "Some of these results are doubtful; see the notes after them.", "structure": {"origin_choice": 2, "cell": {"a": 6.847, "c": 5.983}, "sites": [["Ho", "4a", 0, 0.75, 0.125], ["P", "4b", 0, 0.25, 0.375], ["O", "16h", 0, 0.0748, 0.2148]], "relaxed_in": "r²SCANh", "starting_structure": "a measured one from the Crystallography Open Database"}, "values": {"bulk_modulus_in_GPa": 162, "shear_modulus_in_GPa": 72, "Young's_modulus_in_GPa": 187}, "notes_on_the_results": {"notes": ["Elastic constants in GPa (atoms relaxed under strains of about 1%, x along a and y in the plane of a and b): C₁₁ = 305, C₁₂ = 33.1, C₁₃ = 106, C₃₃ = 400, C₄₄ = 83.0, C₆₆ = 19.9.", "A polycrystal, by Hill's mean: bulk modulus 162 GPa, shear modulus 71.7 GPa, Young's modulus 187 GPa, Poisson's ratio 0.31. The crystal is so anisotropic that the mean is only a rough guide, since Reuss's and Voigt's bounds put the shear modulus between 55.2 and 88.1 GPa.", "Held at the hybrid's lattice and not its own, and with its atoms relaxed, r²SCAN gives a bulk modulus of 164 GPa and a shear modulus of 71.1 GPa."]}, "run_times": {"this_calculation": ["r²SCAN relaxation in a fixed cell for the elastic constants, 3 runs (12 atoms, 5×5×5 k-mesh): from 14 s (3 steps) to 19 s (4 steps) on 4 vCPUs (Intel Xeon), summing to 51 s.", "r²SCAN relaxation in a fixed cell for the elastic constants, 2 runs (12 atoms, 5×5×5 k-mesh, 5 steps): 6 to 7 s each on 16 vCPUs (AMD EPYC).", "r²SCANh relaxation in a fixed cell for the elastic constants, 4 runs (12 atoms, 3×3×3 k-mesh): from 47 s (3 steps) to 73 s (4 steps) on 16 vCPUs, summing to 4.3 min.", "r²SCAN single point for the elastic constants, 8 runs (12 atoms): from 5 s (3×3×3 k-mesh) to 9 s (5×5×5 k-mesh) on 4 vCPUs (Intel Xeon), summing to 57 s.", "Together these used 79 vCPU-minutes."]}}